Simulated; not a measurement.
{"formula": "Mg2Ag4In3", "space_group": "R-3m", "property": "orbital make-up of the electronic states", "method": {"name": "r²SCAN, with Löwdin's projections of the states", "program": "our DFT code", "known_error": "In our tests on 61 crystals, our DFT code and VASP agreed within 0.05 eV on a centre and 1 point on a share nine times in ten, but another choice of orbitals often changes a share by 10 to 60% of itself, and typically moves a centre by 0.1 eV, or by 0.3 for an early metal's d and 0.7 for a metal's p."}, "notes": ["Our DFT code projects the states on free atoms' orbitals, made orthogonal by Löwdin's method, and our own script averages over energy, so counts and shares are approximate.", "A shell's centre is the mean energy of the middle 80% of its filled states, over all its element's atoms, and its marks are the means around their 10% and 90% points. Its count includes its share of the bonds, so a formally empty shell has one too.", "Energies are from the Fermi level, and states are counted down to −12 eV, or −17 for In 5s and In 5p. A shell may have gaps between its marks, so its centre is a mean and needn't be a level. Weight in a distant band can pull a mark far out, and the centre too.", "Densities of states are of both spins, and are converged to about 5%, except beside narrow peaks and in dips. Those at the Fermi level are averaged over about 0.1 eV, so beside a steep edge they take in its tail.", "The rest of the states lies in shells that aren't named, such as most elements' outer s, or in no orbital, as between the atoms. Most metals' empty p shells aren't projected on, so their neighbours' counts and shares take in part of that weight.", "These states are calculated without spin–orbit coupling, which would split In 5p."], "structure": {"cell": {"a": 4.697, "c": 28.611}, "sites": [["Mg", "6c", 0, 0, 0.401], ["Ag", "6c", 0, 0, 0.0983], ["Ag", "6c", 0, 0, 0.2952], ["In", "3a", 0, 0, 0], ["In", "6c", 0, 0, 0.1954]], "relaxed_in": "r²SCAN", "starting_structure": "a calculated one from the Alexandria database"}, "values": {"filled_shells": {"Ag 4d": {"electrons_per_atom": 9.8, "centre_eV": -5.62, "lower_mark_eV": -6.4, "upper_mark_eV": -4.8}, "In 5s": {"electrons_per_atom": 1.3, "centre_eV": -6.02, "lower_mark_eV": -8.4, "upper_mark_eV": -1.7}, "In 5p": {"electrons_per_atom": 2.8, "centre_eV": -3.06, "lower_mark_eV": -6.7, "upper_mark_eV": -0.6}}, "states_at_the_fermi_level_per_eV_per_atom": 0.22, "mean_states_per_eV_per_atom_in_ranges_from_the_fermi_level": {"−1.5 to 0 eV": 0.3, "−0.3 to 0 eV": 0.24, "0 to 0.3 eV": 0.21, "0 to 1.5 eV": 0.27}, "shares_at_the_fermi_level_percent": {"In 5p": 55, "In 5s": 9, "Ag 4d": 7, "the rest": 30}, "states_at_the_fermi_level_per_eV_per_atom_of_its_element": {"Ag 4d": 0.033, "In 5s": 0.059, "In 5p": 0.36}}, "ground_state": {"method": "r²SCAN", "program": "our DFT code", "energy_above_hull_meV_per_atom": 8, "magnetic_order": "none"}, "notes_on_the_results": {"notes": ["Within 1.5 eV of the Fermi level the density of states, per eV and atom and averaged over about 0.1 eV, is highest (0.44) at +1.35 eV. Within 1.5 eV of the Fermi level it is lowest (0.20) at +0.35 eV.", "The remaining notes are on the crystal's structure and ground state.", "The crystal's relaxation began in space group P-1 with 9 atoms in the primitive cell, and ended within 0.03 Å of the higher symmetry of space group R-3m."]}, "run_times": {"this_property": ["Our DFT code, r²SCAN single point with density of states (9 atoms, 324 k-points, 1,904-point k-mesh for the density of states): 69 s on 16 vCPUs (AMD EPYC)."]}}